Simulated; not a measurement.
{"step": "NiCp(NO)* → Ni(Cp)* + NO*", "abbreviations": {"Cp": "cyclopentadienyl, C5H5"}, "face": "NiSi(010)", "about": "Part of a network of reactions for the thermal atomic layer deposition of NiSi on itself. The slab was cut from the crystal at rev-vdW-DF2's lattice (a = 5.156, b = 3.364, c = 5.600 Å), and is 6.7 Å thick, with its lowest 40% of atoms held and Ni and Si outermost. In rev-vdW-DF2 its surface energy is 16% above that of the lowest face that was tried, (111), at chemical potentials midway between those of the film's equilibria with its two neighbouring solids. In rev-vdW-DF2's tests of this slab with Cl, CO and an adatom, a finer k-mesh than the energies' moved an energy of adsorption by up to 0.01 eV (0.9%), a wider cell (where the site was the same) by 0.05 eV (3.9%), and more held layers by 0.03 eV (2.3%), where the percentages are of those energies' mean size. Large adsorbates in the wide cell also shift the top atoms sideways, by up to 0.5 Å, which those tests don't cover. ", "method": "Plane-wave PAW DFT in our DFT code. rev-vdW-DF2 made the structures and vibrations, from starts that learned potentials proposed, and r²SCAN+rVV10, optB88-vdW and RPBE are single points on those structures. optB88-vdW is close kin to rev-vdW-DF2, so their agreement shows little, and RPBE has no dispersion, so it binds large fragments too weakly. A star marks what is adsorbed. Each fragment is alone in its cell on a clean face, where a film that grows is crowded and rough. Energies are electronic, with no zero-point energy unless they say so. The slab is Ni40Si40, with its lowest 32 atoms held, in a cell of 1.16 nm² by 25 Å, with a dipole correction. Its k-mesh is 2×2 shifted for structures and 3×3 shifted for energies, which are extrapolated from a Gaussian smearing of 0.2 eV. Each energy had a search for lower electronic states. rev-vdW-DF2's also tested for a magnet, and the other methods have spin only where it found one. Wavenumbers are with the slab held still, so by the reduced mass the stretch of a bond to one of its atoms is too low, by up to about half where that atom is much the lighter. Reactants and products are each at their lowest found, and apart, from runs that aren't among those timed here. For a metal complex that any cycle doses, a whole silane, H2, O2, O3 and N2O, that is only among the forms in which it lands from the gas. Free molecules and solids were relaxed in rev-vdW-DF2 too, in cells and meshes of their own, and each method has one cutoff for them and the slab. Atoms count as bonded within 1.22 times the sum of their covalent radii plus 0.1 Å, and hollows of different stacking aren't told apart.", "search": "The learned potential PET-MAD began 18 scans and 40 guesses with the bonds half made, and refined the lowest, which it also tried at 24 other places. Another learned potential climbed from 32 copies of the lowest tops. DFT tried 1 of the lowest paths, and a lower one may exist. Moves between sites and conformers are taken to be faster than the step. One calculator jumped between all these structures, which is the likely cause of any warning on its trajectory's energy.", "known_errors": ["Against 15 barriers of small molecules on Ru, Rh, Ir and NiAl, derived from measurements (three are those of functionals that match molecular beams, one of them RPBE), the mean absolute error was 0.41 eV (46% of the mean size) in rev-vdW-DF2, 0.50 (55%) in r²SCAN+rVV10, 0.35 (39%) in optB88-vdW and 0.16 (18%) in RPBE. On average rev-vdW-DF2 put the 7 from the gas 0.56 eV (77%) too low, the 5 splittings on the surface 0.29 eV (31%) too low and the 3 recombinations 0.28 eV (22%) too high. In rev-vdW-DF2, 29 differences between them of over 0.2 eV (0.87 on average) were 58% off, and 86% had the right sign. So rev-vdW-DF2 missed our pass mark (0.2 eV and 25%, with differences under 50% off and 85% right in sign). RPBE met it. Trends between faces are barely tested. No measured case had a halogen, a precursor or a large ligand, or was on Mo or a silicide.", "In all 26 whole reactions that were checked against tabulated enthalpies (of metal halides, carbonyls and RuO₄), all four methods put the way from the gaseous precursor to the film too far uphill, by a mean 1.6 to 1.9 eV a molecule (47% to 57% of the mean size). Their spread doesn't show this error, and how it's shared among the steps is unknown.", "A random 162 steps were searched again on PET-MAD alone, about three times as hard and from another seed. In rev-vdW-DF2 its top was over 0.1 eV lower (about 14% of a typical barrier) in 24, and that much higher in 11. Only 10 of the lower ones were converged saddles that lead to the products, and those were at most 0.5 eV lower.", "As a test of the program alone, VASP made r²SCAN+rVV10 single points on the same structures for 1099 steps of smaller fragments without spin. Its barriers differed from our DFT code's by a mean 0.004 eV (0.6% of their mean size), and by at most 0.03."], "outcome": "The top is a saddle that was converged on DFT's forces, with a negative curvature along its mode. DFT relaxations from its two sides gave the structures before and after it. Those could stop at 0.05 eV/Å, so either may be a shelf and no true minimum.", "top_above_the_reactants_eV": {"rev-vdW-DF2": 0.29, "r²SCAN+rVV10": 0.28, "optB88-vdW": 0.28, "RPBE": 0.3, "range": "0.02 eV, 7% of their mean size (0.01 eV without RPBE)"}, "top_above_the_free_molecule_eV": {"rev-vdW-DF2": -2.54, "r²SCAN+rVV10": -3.04, "optB88-vdW": -2.65, "RPBE": -1.03, "range": "2.01 eV, 87% of their mean size (0.50 eV without RPBE)", "signs": "agree"}, "reaction_energy_eV": {"rev-vdW-DF2": -0.76, "r²SCAN+rVV10": -0.9, "optB88-vdW": -0.61, "RPBE": -0.42, "range": "0.48 eV, 71% of their mean size (0.29 eV without RPBE)", "signs": "agree"}, "rates": {"about": "By transition-state theory, at kT/h over the highest in free energy of the top and the two sides, with no tunnelling, diffusion or count of equivalent paths. Where two fragments meet, a constant is per site, and is to be multiplied by both coverages. The adsorbate's atoms vibrate harmonically on a rigid slab, with imaginary modes and those under 50 cm⁻¹ raised to that, which understates the entropy of what is loosely bound.", "°C": [200, 300, 400], "forward": {"rev-vdW-DF2_zero_point_change_to_the_top_eV": -0.03, "rev-vdW-DF2_prefactor_over_the_top_at_300_°C_per_s": "5.1e+12", "log10_rate_constant_per_s": {"rev-vdW-DF2": [9.9, 10.5, 10.8], "r²SCAN+rVV10": [10.0, 10.5, 10.8], "optB88-vdW": [10.0, 10.5, 10.9], "RPBE": [9.8, 10.4, 10.7], "range": [0.2, 0.1, 0.2], "range_without_RPBE": [0.1, 0.0, 0.1]}}, "backward": {"rev-vdW-DF2_zero_point_change_to_the_top_eV": -0.01, "rev-vdW-DF2_prefactor_over_the_top_at_300_°C_per_s": "8.7e+13", "log10_rate_constant_per_s": {"rev-vdW-DF2": [2.8, 4.8, 6.2], "r²SCAN+rVV10": [1.4, 3.6, 5.2], "optB88-vdW": [4.5, 6.2, 7.4], "RPBE": [6.4, 7.7, 8.7], "range": [5.0, 4.1, 3.5], "range_without_RPBE": [3.1, 2.6, 2.2]}}, "from_the_gas": {"about": "Of an ideal gas that is trapped at every collision, and then either leaves or takes this step, on 15 sites a nm².", "collisions_per_site_and_s_at_10_Pa": [6500.0, 5900.0, 5500.0], "log10_chance_per_collision": {"rev-vdW-DF2": [0.0, 0.0, 0.0], "r²SCAN+rVV10": [0.0, 0.0, 0.0], "optB88-vdW": [0.0, 0.0, 0.0], "RPBE": [0.0, 0.0, 0.0], "range": [0.0, 0.0, 0.0], "range_without_RPBE": [0.0, 0.0, 0.0]}}}, "in_rev-vdW-DF2": {"apart": {"NiCp(NO)*": "Ni to 2 Ni and 1 Si; N to 1 Ni and 2 Si; O to 1 Si", "Ni(Cp)*": "Ni to 3 Ni and 3 Si; C to 1 Ni (×2); C to 1 Si", "NO*": "N to 2 Ni and 1 Si; O to 1 Si"}, "along_the_path": {"before": {"eV_against_the_top_on_the_structures_mesh": -0.09, "parting_Ni1–N12_Å": 1.99, "bonded": "Ni to 2 Si; N to 1 Ni and 2 Si; O to 1 Si"}, "top": {"eV_against_the_top_on_the_structures_mesh": 0.0, "parting_Ni1–N12_Å": 2.35, "bonded": "Ni to 1 Ni and 2 Si; N to 1 Ni and 2 Si; O to 1 Si"}, "after": {"eV_against_the_top_on_the_structures_mesh": -0.33, "parting_Ni1–N12_Å": 3.09, "bonded": "Ni to 1 Ni and 2 Si; N to 1 Ni and 2 Si; O to 1 Si"}}, "at_the_top": {"bonds_to_the_slab_Å": {"Ni1–Si(s)": [2.24, 2.32], "Ni1–Ni(s)": [2.66], "N12–Si(s)": [1.82, 2.24], "N12–Ni(s)": [2.01], "O13–Si(s)": [1.71]}, "own_bonds_Å": {"Ni1–C2": 2.15, "Ni1–C4": 2.11, "C2–C4": 1.43, "Ni1–C6": 2.09, "C4–C6": 1.44, "Ni1–C8": 2.14, "C6–C8": 1.43, "Ni1–C10": 2.17, "C2–C10": 1.43, "C8–C10": 1.42, "N12–O13": 1.53}, "bader_charge_e": -1.88, "bader_charges_e": {"Ni1": 0.16, "C2": -0.1, "C4": -0.1, "C6": -0.11, "C8": -0.09, "C10": -0.09, "N12": -0.93, "O13": -0.97}, "work_function_eV": {"clean": 5.01, "with_it": 4.57}, "d_band_centre_of_the_bonded_atoms_when_clean_eV": -1.77, "largest_move_of_a_slab_atom_Å": 0.22, "wavenumbers_cm-1": "91i 12 59 71 133 167 188 233 263 284 337 356 464 559 568 578 657 781 783 809 811 817 876 885 984 994 1032 1039 1103 1244 1314 1317 1399 1408 3129 3135 3145 3147 3157", "structure_Å": "Ni1 0.00 0.00 1.53; C2 -1.46 0.00 3.12; H3 -2.51 -0.26 3.01; C4 -0.90 1.30 2.93; H5 -1.44 2.21 2.68; C6 0.52 1.20 3.15; H7 1.23 2.03 3.12; C8 0.82 -0.15 3.50; H9 1.81 -0.55 3.71; C10 -0.40 -0.89 3.47; H11 -0.50 -1.96 3.63; N12 0.79 -2.09 0.79; O13 0.47 -3.43 1.47; Si(s) 1.28 1.13 0.08; Si(s) -0.72 -1.53 -0.06; Ni(s) -2.15 0.26 -0.01; Si(s) 1.26 -4.18 0.15; Ni(s) 2.60 -2.26 -0.05"}}, "run_times": ["a search for a fragment's poses with the learned potential PET-MAD (93 atoms): 1,223 s on 16 vCPUs (Intel Xeon).", "a search for a step's saddles with the learned potential PET-MAD (93 atoms): 1,547 s on 16 vCPUs (Intel Xeon).", "rev-vdW-DF2 search for a saddle and its ends in our DFT code, with the learned potential PET-MAD choosing the steps (93 atoms): 572 s on 16 vCPUs (Intel Xeon).", "rev-vdW-DF2 relaxation of a slab in our DFT code (80 atoms): 40 s on 16 vCPUs (Intel Xeon).", "rev-vdW-DF2 single point on a slab in our DFT code, with a search for lower electronic states, 3 runs (80 to 93 atoms): 38 to 545 s each on 16 vCPUs (AMD EPYC, Intel Xeon).", "r²SCAN+rVV10 single point on a slab in our DFT code, with a search for lower electronic states, 2 runs (80 to 93 atoms): 140 to 477 s each on 16 vCPUs (AMD EPYC, Intel Xeon).", "optB88-vdW single point on a slab in our DFT code, with a search for lower electronic states, 2 runs (80 to 93 atoms): 35 to 89 s each on 16 vCPUs (AMD EPYC).", "RPBE single point on a slab in our DFT code, with a search for lower electronic states, 2 runs (80 to 93 atoms): 28 to 78 s each on 16 vCPUs (AMD EPYC).", "searches for saddles and their ends with a learned potential, and not DFT (93 atoms): 21 s on one shared H100.", "rev-vdW-DF2 force constants of an adsorbate by finite differences in our DFT code, 3 runs (93 atoms): 314 to 835 s each on 16 vCPUs (AMD EPYC, Intel Xeon)."]}